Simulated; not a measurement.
{"formula": "Li3Ni2SbO6", "space_group": "C2/m", "property": "lattice thermal conductivity", "of": {"temperature_K": 600}, "method": {"name": "the phonons' Boltzmann equation with three-phonon, four-phonon and isotope scattering but none by spins, and wave-like tunnelling between branches, on forces from r²SCAN+U", "program": "The DFT code, phono3py 4.13 and FourPhonon 1.3, with our own scripts for the force constants", "known_error": "In our tests near 300 K, some in PBEsol, crystals that were too anharmonic for this method or had imaginary modes came out at 0.3 to 4 times the measured value."}, "notes": ["An element's sites are numbered in the order in which the structure lists them.", "Wavevectors q are in the reciprocal axes of the conventional cell.", "The values leave out spin–orbit coupling.", "The remaining notes are on the crystal's structure and ground state.", "In our tests on oxides of divalent Mn or Ni, the gap in r²SCAN with a U was mostly too narrow, by up to 1.8 eV.", "r²SCAN+U can choose the wrong magnetic order, or give one to a crystal that really has none."], "caution": "Some of these results are doubtful; see the notes after them.", "structure": {"cell": {"a": 5.181, "b": 8.964, "c": 5.135, "beta": 109.74}, "sites": [["Li", "2a", 0, 0, 0], ["Li", "4g", 0, 0.3248, 0], ["Ni", "4h", 0, 0.1664, 0.5], ["Sb", "2d", 0, 0.5, 0.5], ["O", "4i", 0.2578, 0, 0.7287], ["O", "8j", 0.237, 0.3404, 0.7333]], "relaxed_in": "r²SCAN+U (U = 2.4 eV on Ni)", "starting_structure": "a measured one from the Crystallography Open Database"}, "values": {"conductivity_W_per_m_K": null}, "ground_state": {"method": "r²SCAN+U", "program": "dft", "energy_above_hull_meV_per_atom": 0, "magnetic_order": "antiferromagnetic"}, "notes_on_the_results": {"notes": ["The conductivity isn't settled, since at 600 K the calculated widths of its phonons are on average 13.6% of their frequencies, and we trust this perturbation theory only up to 8%. Without four-phonon scattering, whose calculated rates are unsure once they are so high, the mean width would be 4.8%. The fitted force constants give no imaginary phonon.", "The solution itself came to 2.42 W/(m K), as a mean over directions. That and the figures below may be far off, and count as no values. In our tests, crystals that were too anharmonic mostly came out at 0.4 to 0.9 times their measured conductivities, but CuI at 4 times. The force constants were fitted to the forces in 58 randomly displaced supercells, with Born charges found by perturbation theory with PBEsol+U, on the crystal as relaxed in that, with a U of 6.2 eV on Ni.", "By direction, the solution came to 2.80 W/(m K) along a, 2.72 along b and 1.83 along c, and its principal values are 1.74, 2.72 and 2.80. The lowest lies 3° from the normal to a and b.", "The forces are those of the antiferromagnetic state that was calculated, at 0 K. Its spins then have less symmetry than the crystal, so the fit averages the force constants over their domains, and misses the harmonic forces by 0.7%. Heat that the spins carry is left out, and so is their scattering of phonons. That scattering would lower the lattice's part, above all where the spins are disordered. In our test at 300 K, MnF₂, MnO and MnTe, and NiO and Fe₂O₃ with a U, came out at 0.7 to 1.4 times their measured conductivities, but Cr₂O₃ at 3.4 times.", "The heat capacity is 4.13 MJ/(m³ K). In displacements as large as classical thermal motion's, the cubic forces are 22% of the harmonic ones. The strongest bonds set that figure, which says little of a loosely held atom. Over all the modes, most of which carry little heat, the phonons' widths are on average 13.6% of their frequencies, and would be 4.8% without four-phonon scattering. Four-phonon collisions make 28% of the scattering of those that carry the heat.", "Half of the heat is carried by phonons below 75 cm⁻¹, and nine tenths below 339, in a spectrum that reaches 671. Half is carried by free paths of over 10 nm, in modes that hold 0.41% of the heat capacity. Half is carried by phonons that are faster than 4.0 km/s, and half by those that live longer than 2.1 ps. These medians follow whichever modes still carry the heat, so more scattering can raise them.", "By frequency, in steps of 100 cm⁻¹ from zero, the shares of the heat are 65, 18, 6, 2, 3 and 4%, with 2% above 600. By branch, counted from the lowest at each wavevector, the first 6 carry 14, 44, 24, 1, 1 and 0%, and the other 30 together 17%.", "These are the 8 modes with the largest shares of the heat on this mesh of 810 wavevectors, each with its number of equivalent wavevectors, its frequency, speed and lifetime, and their joint share: branch 2 at q = (0, 1/5, 0), ×2, 33 cm⁻¹, 4.4 km/s, 26 ps, 5.0%; branch 2 at q = (1/9, 0, −1/9), ×2, 37 cm⁻¹, 4.2 km/s, 25 ps, 4.2%; branch 2 at q = (1/9, 1/5, 0), ×4, 47 cm⁻¹, 4.3 km/s, 12 ps, 3.9%; branch 3 at q = (1/9, 0, 0), ×2, 56 cm⁻¹, 7.3 km/s, 6.7 ps, 3.4%; branch 3 at q = (0, 1/5, 0), ×2, 55 cm⁻¹, 7.3 km/s, 5.6 ps, 2.9%; branch 2 at q = (0, 1/5, 1/9), ×4, 45 cm⁻¹, 4.3 km/s, 9.2 ps, 2.8%; branch 3 at q = (0, 0, 1/9), ×2, 46 cm⁻¹, 5.8 km/s, 5.8 ps, 1.9%; branch 3 at q = (1/9, 1/5, 0), ×4, 75 cm⁻¹, 7.0 km/s, 2.3 ps, 1.9%. The modes nearest Γ also stand for the longer waves that the mesh misses, so their shares, and those of the lowest frequencies, depend on the mesh. The four-phonon rates are sampled at random, so the lifetime and share of a mode that is scattered mostly that way can be far off.", "It would be 44% higher without four-phonon scattering, the same with one isotope of each element, and the same by relaxation times. Tunnelling between modes gives 30% of it, or 0.72 W/(m K), which is left out of the shares of the heat above. Our own correction for the longest sound waves, which phono3py's mesh samples poorly, gives 11% of the conductivity. In grains of 100 nm, whose walls scatter every phonon, it is 2.13 W/(m K), or 88% as much. That includes 0.72 W/(m K) of tunnelling, which was calculated again with the walls' scattering added to the modes' widths. Of the heat in those grains, tunnelling aside, half is carried below 86 cm⁻¹ and nine tenths below 412, and the lowest three branches carry 77%. With tunnelling, the conductivity within such a grain is 2.45 W/(m K) along a, 2.36 along b and 1.62 along c. Tunnelling isn't calculated again for the mean values without four-phonon scattering and with one isotope of each element, but is held at 0.72 W/(m K).", "By the fitted force constants, the lowest optical mode at Γ is 144 cm⁻¹, with 59% of its kinetic energy on Li (48% on Li1 and 11% on Li2), 19% on Sb and 18% on Ni; and the lowest mode of the waves that double the cell, at q = (0, 0, 1/2), is 72 cm⁻¹, moving the atoms mostly along b, with 39% of its kinetic energy on Sb, 36% on Ni and 24% on O (16% on O2). A mode can be low because its atoms are heavy, so these shares needn't show which atom is held most loosely.", "At 600 K its phonons are strongly damped. Heat then also shifts their frequencies, which is left out, and can change the value by a third or more.", "A separate calculation of its harmonic spectrum, by frozen waves, found no imaginary mode at its own wavevectors.", "The remaining notes are on the crystal's structure and ground state.", "Learned potentials relaxed some other structures of this formula and put them higher, and DFT didn't calculate them, so one may still be lower."]}, "run_times": {"this_property": ["Drawing of randomly displaced supercells: 4 s on 4 vCPUs (AMD EPYC).", "r²SCAN+U single point, 62 runs (spin-polarised): from 10 s (72 atoms, 4 k-points) to 58 s (120 atoms, 2×2×2 k-mesh) on 16 vCPUs (AMD EPYC), summing to 32 min.", "PBEsol+U single point, 2 runs (24 atoms, spin-polarised): 7 s (48 k-points) and 17 s (192 k-points) on 16 vCPUs (AMD EPYC).", "PBEsol+U relaxation (24 atoms, 48 k-points, spin-polarised, 6 steps): 16 s on 16 vCPUs (AMD EPYC).", "PBEsol+U single point with band energies, 2 runs (24 atoms, 192 k-points, spin-polarised): 21 s (bands at 34 k-points) and 31 s (bands at 133 k-points) on 16 vCPUs (AMD EPYC).", "PBEsol+U DFPT permittivity and Born charges with their ground state (24 atoms, 48 k-points, further k-points of its own for the field's response, spin-polarised): 39 s on 16 vCPUs (AMD EPYC).", "phono3py and FourPhonon, phonon Boltzmann transport with three-phonon scattering and randomly sampled four-phonon processes, after a fit of force constants to given forces (12 atoms, 810 three-phonon q-points): 12 min on 16 vCPUs (AMD EPYC).", "Together these used 12 vCPU-hours."]}}